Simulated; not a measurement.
{"formula": "Sc4HfCu5", "space_group": "P4/mmm", "property": "magnetic moments under pressure", "method": {"name": "r²SCAN, from cells of slightly less and more volume with the shape and atoms relaxed, at 0 K", "program": "dft", "known_error": "In our tests of r²SCAN on three strongly magnetic metals, the net moment's fall with pressure was within 12% of the measured one in two of them, but three times too small in YFe₂, and in 29 crystals whose d ln m/d ln V was 1 or more, another meta-GGA found no magnetic order in half, and typically differed by a factor of two in the rest."}, "notes": ["The values leave out spin–orbit coupling."], "caution": "The crystal's structure or ground state is in some doubt; see the notes after the results.", "structure": {"cell": {"a": 3.229, "c": 16.233}, "sites": [["Sc", "2g", 0, 0, 0.2007], ["Sc", "2g", 0, 0, 0.4001], ["Hf", "1a", 0, 0, 0], ["Cu", "1d", 0.5, 0.5, 0.5], ["Cu", "2h", 0.5, 0.5, 0.0966], ["Cu", "2h", 0.5, 0.5, 0.3008]], "relaxed_in": "r²SCAN", "starting_structure": "a calculated one from the Alexandria database"}, "values": {"log_moment_slope_with_log_volume": null, "hydrostatic_bulk_modulus_GPa": 102}, "ground_state": {"method": "r²SCAN", "program": "dft", "energy_above_hull_meV_per_atom": 18, "magnetic_order": "ferromagnetic", "kind_of_order_is_decided_in_this_method": false}, "notes_on_the_results": {"notes": ["With 2% less and more volume (steps of 0.02 in ln V), and the shape and atoms relaxed, in the same magnetic order, the pressure changes by +2.12 and −1.95 GPa, which is a bulk modulus of 102 GPa. Each 1% of volume changes a by 0.33% and c by 0.33%.", "The moments are too weak for a slope, at 0.040 μB per atom. From the squeezed cell to the stretched one, the integral of the spin density's size is 0.041, 0.040 and 0.040 μB per atom.", "The remaining notes are on the crystal's structure and ground state.", "The magnetic order is undecided, since the lowest states are too close to rank with confidence. DFT often gives a metal weak moments that the real one lacks, so this one's may not be real."]}, "run_times": {"this_property": ["r²SCAN relaxation in a fixed cell, 5 runs (10 atoms, 484 k-points, spin-polarised): from 11 s (1 step) to 74 s (4 steps) on 16 vCPUs, summing to 3.4 min."]}}